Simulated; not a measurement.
{"formula": "ZrFe6Sn6", "space_group": "P6/mmm", "property": "relaxed structure and formation energy", "method": {"name": "r²SCAN", "program": "dft", "known_error": "On magnetic metals in our tests, it missed measured formation enthalpies by 0.08 eV per atom and volumes by 2% on average. Its competing phases and elements may have used any of our builds. Put on one zero, their energies agreed within 0.13 meV per atom in nine of ten, but about one magnetic run in fifty ended in another state."}, "notes": ["A learned potential took the relaxation's first steps, and DFT finished it. No distortion of lower symmetry was looked for, except any that an order of spins or orbitals brings, so the crystal may be unstable against one.", "The values with spin–orbit coupling rest on a further run, with no atom moved and the spins started along c. All the others leave it out.", "The hull is built from a list of measured and predicted phases of these elements, in the same method. Most of those were relaxed by a learned potential and then loosely by DFT, which in a few left the potential's cell as it was.", "In our tests the cohesive energies of 22 transition metals missed by 0.4 eV per atom on average, and a compound carries its elements' errors in proportion.", "A label such as Sn1 counts that element's sites, in the structure's order.", "Our list of phases has no other structure of this formula, so none was compared.", "The relaxed crystal is itself among the listed phases, one from the Materials Project.", "r²SCAN puts the magnetic metals Cr, Fe and Co too low in energy beside many of their compounds, so one that has been made can seem unstable, most of all where that element is among its competing phases. In our tests, the formation energies of CoSb, Co₂P, Zr₂Co, HfCo₂, FeGe, FeSi and Cr₃Si lay about 0.1 to 0.2 eV per atom above measured ones, but those of Pt's alloys with Cr or Fe (CrPt₃, FePt, FePt₃ and Fe₃Pt) lay about as far below. r²SCAN puts grey tin, the reference for Sn, about 0.1 eV per atom too far below white tin, the metal (against the real difference in Mehl et al., arXiv:2010.07168). So a metal's formation energy can be about 0.1 eV too high for each Sn atom, as our fit to measured intermetallics also finds, with a wide scatter. That changes its energy above the hull only where elemental Sn is a competing phase.", "r²SCAN can give a metal moments that are too large, or that the real one lacks, and can choose the wrong order."], "caution": "Some of these results are doubtful; see the notes after them.", "values": {"formation_energy_eV_per_atom": -0.041, "energy_above_hull_meV_per_atom": 59, "cohesive_energy_eV_per_atom": 4.14, "band_gap_eV": 0.0, "states_at_fermi_level_per_eV_per_atom": 0.23, "unenhanced_sommerfeld_coefficient_mJ_per_K2_per_mol_of_atoms": 0.54, "density_g_per_cm3": 8.5, "volume_Å3_per_atom": 17.11, "magnetic_order": "antiferromagnetic", "kind_of_order_is_decided_in_this_method": true, "net_moment_μB_per_formula_unit": 0.0, "formation_energy_with_spin_orbit_eV_per_atom": -0.04, "band_gap_with_spin_orbit_eV": 0.0, "states_at_fermi_level_with_spin_orbit_per_eV_per_atom": 0.23, "dimensions_of_bonding": 3, "is_polar": false, "nearest_neighbours_Å": {"Fe–Fe": 2.68, "Fe–Sn": 2.7, "Zr–Sn": 2.93}, "neighbours": {"Zr": "8 Sn (2 at 2.93 and 6 at 3.09 Å)", "Fe": "4 Fe at 2.68 Å and 6 Sn (2 at 2.70, 2 at 2.73 and 2 at 2.77 Å)", "Sn1": "6 Fe at 2.70 Å, 3 Zr at 3.09 Å and 3 Sn at 3.09 Å", "Sn2": "6 Fe at 2.73 Å and 9 Sn (3 at 3.09 and 6 at 3.46 Å)", "Sn3": "6 Fe at 2.77 Å, 1 Zr at 2.93 Å and 7 Sn (1 at 3.08 and 6 at 3.46 Å)"}, "shortest_distances_of_other_pairs_Å": {"Zr–Fe": 3.48}, "lowest_mixture_of_other_formulas": [{"formula": "Fe", "share_of_atoms": 0.462}, {"formula": "Sn", "share_of_atoms": 0.308}, {"formula": "ZrSn2", "space_group": "Fddd", "share_of_atoms": 0.231, "formation_energy_eV_per_atom": -0.434, "structure_is_from": "the Materials Project"}], "energy_above_that_mixture_meV_per_atom": 59}, "structure": {"cell": {"a": 5.361, "c": 8.937}, "sites": [["Zr", "1a", 0, 0, 0], ["Fe", "6i", 0.5, 0, 0.2478], ["Sn", "2c", "1/3", "2/3", 0], ["Sn", "2d", "1/3", "2/3", 0.5], ["Sn", "2e", 0, 0, 0.328]], "relaxed_in": "r²SCAN", "before_relaxation": {"source": "a calculated one from the Materials Project", "space_group": "P6/mmm", "cell": {"a": 5.37, "c": 8.897}, "sites": [["Zr", "1a", 0, 0, 0], ["Fe", "6i", 0.5, 0, 0.2475], ["Sn", "2c", "1/3", "2/3", 0], ["Sn", "2d", "1/3", "2/3", 0.5], ["Sn", "2e", 0, 0, 0.3346]]}}, "notes_on_the_results": {"notes": ["The states at the Fermi level are averaged over about 0.1 eV. Its bands overlap so little that this average may be what gives it most of them, so they and the Sommerfeld coefficient are only rough.", "The formation energy is relative to ω-Zr (lower in r²SCAN than its usual form), ferromagnetic bcc Fe and grey Sn.", "It has no gap, as the valence and conduction bands overlap, by at least 0.07 eV.", "With spin–orbit coupling it has no gap, as the valence and conduction bands overlap by at least 0.06 eV. Without it there is none, as they overlap by at least 0.07 eV. The two overlaps come from different k-points, so a change in them needn't all be the coupling's."]}, "run_times": {"relaxation_and_ground_state": ["The learned potential PET-OMat, first guess at the structure, which DFT may not use (13 atoms): 8 s on 4 vCPUs (Intel Xeon).", "r²SCAN single point, 2 runs (13 atoms, spin-polarised): 12 s (75 k-points) and 55 s (486 k-points) on 4 vCPUs (Intel Xeon).", "r²SCAN relaxation (13 atoms, 245 k-points, spin-polarised, 6 steps): 15 s on 16 vCPUs (Intel Xeon).", "r²SCAN relaxation (13 atoms, 245 k-points, spin-polarised, 6 steps): 5 s on one H100 GPU.", "r²SCAN single point, 4 runs (13 atoms, light settings): from 13 s (196 k-points) to 69 s (196 k-points, spin-polarised) on 4 vCPUs (Intel Xeon), summing to 3.1 min.", "r²SCAN single point, 13 runs (spin-polarised): from 13 s (13 atoms, 196 k-points, light settings) to 50 s (26 atoms, 96 k-points, light settings) on 16 vCPUs, summing to 5.9 min.", "r²SCAN relaxation (13 atoms, 245 k-points, spin-polarised, 5 steps): 42 s on 16 vCPUs (Intel Xeon).", "r²SCAN single point with band energies, 4 runs (13 atoms, 486 k-points, spin-polarised): from 36 s (bands at 24 k-points) to 1.9 min (bands at 302 k-points) on 16 vCPUs (Intel Xeon), summing to 4.5 min.", "r²SCAN single point with density of states (13 atoms, 144 k-points, 1,152-point k-mesh for the density of states, spin-polarised): 96 s on 16 vCPUs (Intel Xeon).", "r²SCAN+SOC single point with density of states (13 atoms, 144 k-points, 1,152-point k-mesh for the density of states): 92 s on 16 vCPUs (Intel Xeon).", "r²SCAN+SOC single point with band energies (13 atoms, 144 k-points, bands at 12 k-points): 49 s on 16 vCPUs (Intel Xeon).", "Together these used 4.4 vCPU-hours and 5 s of an H100."]}}